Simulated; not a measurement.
{"material": "amorphous SiO₂/largely crystalline HfO₂ with an oxide layer of 75% La and 25% Hg", "family": "dipole layers between amorphous silica and largely crystalline hafnia", "design": {"dopant": "La", "codopant": "Hg", "share": 25}, "added_cations_1e14_per_cm2": {"Hg": 1.81, "La": 5.44}, "method": "Learned potentials made this structure. NEP89 quenched the two films, and PET-MAD relaxed them, and then, with every mass set to 25 u, melted the middle of the stack at 5000 K, held it at 3200 K for 4.5 ps, cooled it to 1400 K in 9 ps and then to 100 K, and relaxed it. r²SCAN in our DFT code at 500 eV (PAW, Γ point, dipole correction) then relaxed it for up to 12 steps, towards 0.12 eV/Å. Atoms tagged 0 stayed where the potentials put them, and those tagged 2 moved as one body. The undoped stacks' and crystalline oxides' values were calculated beforehand in our DFT code, with the same PAW files. A threshold shift is the vacuum step of a blank, which is the same stack with a layer of HfO₂, less this stack's.", "check_against_measurements": {"summary": "This method missed its check against measured shifts twice. At first, against the stack with no layer, only three of La, Al, Y, Mg and Sc had the right sign, where four were asked. The blank was brought in after that, and Ti, Ta, Sr and three lanthanides were tried, the last with Y standing in for them in the melt. Differences between layers were then 0.32 V off (root mean square), where 0.25 was allowed and predicting no change gives 0.44. Against the blank, ten of the 11 shifts were too negative, and two of the three measured as positive weren't reproduced. The most negative shift was about twice the largest reported for it, and for the four new elements with negative measured shifts, differences were no better than predicting none. So the check supports a large change's direction, and not its size. Most measured doses are unknown, and two values are inferred from abstracts. The other elements, and the gap, thickness and energy, are unchecked.", "properties": {"threshold shift": {"bar": "missed, with differences between layers 0.32 V off, where 0.25 was allowed and predicting no change gives 0.44, and two of three measured positive shifts not reproduced", "least_change_taken_as_resolved": "0.75 V"}}}, "limits": "There is no silicon channel, gate metal or fixed charge, and the layer was put at the interface by hand. The potentials have no explicit long-range electrostatics. PET-MAD's energies favour large dipoles more than r²SCAN's do, so it probably exaggerates differences between layers. The slab's free faces can set its gap. The melt's height is fixed by an assumed volume for each oxide, which the added thickness mostly repeats.", "zero_of_the_shifts": "The blank only adds HfO₂ to HfO₂, which should shift nothing, yet its vacuum step lies 0.26 ± 0.05 V from that of the stack with no layer, for an unknown cause. So the zero of these shifts is unsure by about that much, and those from the blank were mostly more negative than the measured ones.", "cells": 102, "threshold_shift_V": {"mean": -0.756, "standard_error": 0.068}, "added_thickness_angstrom": {"mean": 2.83, "standard_error": 0.024}, "slab_gap_r2SCAN_plus_HSE06_opening_eV": {"mean": 3.532, "standard_error": 0.149}, "energy_per_cation_from_crystalline_oxide_eV": {"mean": -0.384, "standard_error": 0.031}, "single_cells_shifts_V": [0.36, -0.51, -0.3, -1.35, 0.2, 0.65, -0.76, -1.4, 0.19, -0.75, -0.42, -1.11, -1.8, -0.34, -0.37, -0.85, -1.01, -0.11, -0.5, -2.37, -0.76, -0.08, -1.01, -1.83, -1.6, -0.55, 0.39, -0.26, -1.57, -0.04, -0.0, -2.2, -0.69, -0.87, -0.21, -0.53, -0.31, 0.2, -1.28, -0.71, -1.28, -0.08, -0.57, -1.75, 0.77, -0.65, -1.02, 0.14, -0.04, 0.14, -1.41, -0.34, 0.37, -2.05, -0.36, -0.47, -1.09, -1.08, -0.46, -0.64, 0.16, -0.47, -1.29, -1.82, -1.58, -0.95, -1.61, -1.25, -0.22, -0.37, -0.61, -0.99, -1.07, -0.68, -0.01, -0.21, -0.76, -1.32, -0.12, -1.28, -1.88, -1.55, -0.09, -0.72, -0.91, -0.57, -0.12, -1.24, -1.07, -0.93, -1.06, -1.2, -1.49, -0.9, -1.89, -1.65, -1.39, 0.49, -1.85, -1.39, -1.13, 0.2], "report": "Means over 102 cells, each ± its standard error. Of its oxygens, 56% also bind Si and 37% Hf. Its depths have a standard deviation of 1.8 Å.\nLa: effective coordination number 5.3, with La–O bonds of 2.42 Å. Of its oxygens, 42% also bind Si and 62% Hf. Its depths have a standard deviation of 2.0 Å.\nAgainst the stack with no layer, Si–O–Si bridges change by −2.0 ± 0.2 a cell, and oxygens on just one Si by +4.2 ± 0.4. Against the blank, whose HfO₂ itself opens about two bridges, they change by −0.0 ± 0.2 and +0.2 ± 0.5.\nCells with an O–O bond: 8.\nThickness added to the stack with no layer: +2.83 ± 0.02 Å. The melt was held 2.89 Å taller, by an assumed 39.8 Å³ for each added cation with its oxygen, so this thickness mostly repeats an input.\nGap of the whole slab: 3.53 ± 0.15 eV, against 5.10 in the blank. It is r²SCAN's mean of 2.47 eV, plus the 1.06 eV that HSE06 adds in 4 of the cells.\nIn r²SCAN the highest filled state lies 90% on O, with 36% in the two unmelted outer layers. In r²SCAN the lowest empty state lies 51% on O, 39% on Hg, with 3% in the two unmelted outer layers. A state's shares are as our DFT code divides it among the atoms, and another division would give other shares.\nEnergy to take in a cation from HgO (space group 154, relaxed in r²SCAN in VASP) and La₂O₃ (space group 164, relaxed in r²SCAN in VASP): −0.38 ± 0.03 eV. It includes what the fast quench leaves in the glass.\nr²SCAN's root mean square force on the melted atoms was 0.29 eV/Å before it relaxed them. The largest force left in a cell has a median of 0.35 eV/Å, and is at most 2.73.", "run_times": ["melt and quench of 2 cells with the learned potential PET-MAD, 64 runs (163 atoms): 2,840 to 6,545 s each on 4 vCPUs (AMD EPYC, Intel Xeon).", "r²SCAN relaxation in our DFT code, 112 runs (163 atoms): 130 to 1,193 s each on 16 vCPUs (AMD EPYC, Intel Xeon).", "HSE06 single point in our DFT code, 4 runs (163 atoms): 837 to 1,008 s each on 16 vCPUs (Intel Xeon)."]}